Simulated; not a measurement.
{"formula": "Ag2PdF5", "space_group": "C2/c", "property": "relaxed structure and formation energy", "method": {"name": "r²SCAN", "program": "dft", "known_error": "On oxides and halides in our tests, it missed measured formation enthalpies by 0.07 eV per atom and volumes by 1% on average. Its competing phases and elements may have used any of our builds. Put on one zero, their energies agreed within 0.13 meV per atom in nine of ten, but about one magnetic run in fifty ended in another state."}, "notes": ["The hull is built from a list of measured and predicted phases of these elements, in the same method. Most of those were relaxed by a learned potential and then loosely by DFT, which in a few left the potential's cell as it was.", "In our tests the cohesive energies of 22 transition metals missed by 0.4 eV per atom on average, and a compound carries its elements' errors in proportion.", "A label such as F1 counts that element's sites, in the structure's order.", "The formation energy is relative to fcc Ag, fcc Pd (ferromagnetic in r²SCAN, unlike the real metal; the moments lower that metal by about 10 meV per Pd atom) and F₂ molecules.", "Our list of phases has no other structure of this formula, so none was compared.", "r²SCAN can choose the wrong magnetic order, or give one to a crystal that really has none."], "caution": "Some of these results are doubtful; see the notes after them.", "structure": {"cell": {"a": 10.949, "b": 5.51, "c": 8.239, "beta": 112.91}, "sites": [["Ag", "8f", 0.1464, 0.4764, 0.3236], ["Pd", "4a", 0, 0, 0], ["F", "4e", 0, 0.1034, 0.25], ["F", "8f", 0.1353, 0.2506, 0.041], ["F", "8f", 0.1431, 0.2419, 0.5992]], "relaxed_in": "r²SCAN", "before_relaxation": {"source": "a calculated one from the Alexandria database", "space_group": "C2/c", "cell": {"a": 11.274, "b": 5.619, "c": 8.341, "beta": 112.12}, "sites": [["Ag", "8f", 0.1448, 0.4753, 0.3168], ["Pd", "4a", 0, 0, 0], ["F", "4e", 0, 0.0956, 0.25], ["F", "8f", 0.1248, 0.2647, 0.0306], ["F", "8f", 0.1477, 0.2242, 0.6045]]}}, "values": {"formation_energy_eV_per_atom": -1.373, "energy_above_hull_meV_per_atom": 0, "cohesive_energy_eV_per_atom": 3.15, "band_gap_eV": 1.11, "gap_is_direct": false, "least_direct_gap_eV": 1.13, "density_g_per_cm3": 6.05, "volume_Å3_per_atom": 14.31, "magnetic_order": "antiferromagnetic", "kind_of_order_is_decided_in_this_method": true, "net_moment_μB_per_formula_unit": 0.0, "dimensions_of_bonding": 3, "is_polar": false, "nearest_neighbours_Å": {"Pd–F": 1.96, "Ag–F": 2.38}, "neighbours": {"Ag": "7 F at 2.38 to 2.68 Å and 1 Ag at 2.95 Å", "Pd": "6 F (2 at 1.96, 2 at 1.98 and 2 at 2.14 Å) [PdF₆ octahedron, angles 85 to 95°]", "F1": "2 Pd at 2.14 Å (149° apart) and 2 Ag at 2.53 Å", "F2": "1 Pd at 1.96 Å and 3 Ag (1 at 2.38, 1 at 2.60 and 1 at 2.68 Å)", "F3": "1 Pd at 1.98 Å and 3 Ag (1 at 2.40, 1 at 2.45 and 1 at 2.63 Å)"}, "shortest_distances_of_other_pairs_Å": {"Ag–Pd": 3.57}, "lowest_mixture_of_other_formulas": [{"formula": "Ag2PdF6", "space_group": "P4_2/mnm", "share_of_atoms": 0.562, "formation_energy_eV_per_atom": -1.435, "structure_is_from": "OQMD"}, {"formula": "Ag2PdF4", "space_group": "P2_1/c", "share_of_atoms": 0.438, "formation_energy_eV_per_atom": -1.288, "structure_is_by_analogy": true}], "energy_above_that_mixture_meV_per_atom": -3}, "notes_on_the_results": {"notes": ["DFT reaches this structure both by itself and after a learned potential has taken the relaxation's first steps. No distortion of lower symmetry was looked for, except any that an order of spins or orbitals brings, so the crystal may be unstable against one.", "Through its 7 F, Ag shares edges with 6 Ag and 3 Pd, and corners with 1 Ag and 2 Pd. Through its 6 F, Pd shares edges with 6 Ag, and corners with 4 Ag and 2 Pd (Pd–F–Pd 149°).", "The band gap is indirect, from the zone-boundary point k = (0.5, 0.5, −0.5) to the zone-boundary point k = (0.5, 0.5, 0). The least direct gap lies at the zone-boundary point k = (0.5, 0.5, −0.5). Here k is in the reciprocal axes of the conventional cell.", "Without a U, the gap in r²SCAN of a compound with moments on an open d shell can be several times too narrow."]}, "run_times": {"relaxation_and_ground_state": ["The learned potential PET-MAD, first guess at the structure, which DFT may not use (16 atoms): 17 s on 4 vCPUs (AMD EPYC).", "r²SCAN single point, 7 runs (16 atoms): from 9 s (135 k-points, light settings) to 18 s (144 k-points, light settings) on 4 vCPUs (AMD EPYC), summing to 1.7 min.", "r²SCAN single point, 27 runs: from 9 s (16 atoms, 240 k-points) to 69 s (64 atoms, 48 k-points, spin-polarised) on 16 vCPUs (AMD EPYC), summing to 9.5 min.", "r²SCAN relaxation, 11 runs: from 14 s (16 atoms, 72 k-points, spin-polarised, 6 steps) to 2.0 min (64 atoms, 48 k-points, spin-polarised, 6 steps) on 16 vCPUs (AMD EPYC), summing to 7.9 min.", "r²SCAN single point with band energies, 2 runs (16 atoms, 200 k-points, spin-polarised): 31 s (bands at 30 k-points) and 43 s (bands at 158 k-points) on 16 vCPUs (AMD EPYC).", "Together these used 5.1 vCPU-hours."]}}